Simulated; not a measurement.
{"formula": "Na5Ce2F12", "space_group": "C2/m", "property": "band gap", "method": {"name": "HSE06, without phonons or spin–orbit coupling", "program": "dft", "known_error": "We have no test on such magnets, and in our tests on 44 magnetic insulators of 3d metals HSE06 missed the measured gap by 0.7 eV on average."}, "notes": ["Coordinates of k are in the reciprocal axes of the conventional cell.", "The remaining notes are on the crystal's structure and ground state.", "r²SCAN+U can choose the wrong magnetic order, or give one to a crystal that really has none."], "caution": "The crystal's structure or ground state is in some doubt; see the notes after the results.", "values": {"band_gap_eV": 0.2, "gap_type": "direct", "valence_top_at": "zone-boundary point k = (0.5, 0.5, −0.5)", "conduction_bottom_at": "zone-boundary point k = (0.5, 0.5, −0.5)", "least_direct_gap_eV": 0.2, "sizes_of_the_largest_moments_within_atomic_spheres_μB": {"Ce": 0.47}}, "structure": {"cell": {"a": 12.462, "b": 8.085, "c": 5.77, "beta": 116.34}, "sites": [["Na", "2a", 0, 0, 0], ["Na", "4i", 0.2374, 0, 0.2901], ["Na", "4i", 0.2898, 0, 0.8323], ["Ce", "4h", 0, 0.2529, 0.5], ["F", "4i", 0.0945, 0, 0.4354], ["F", "4i", 0.4097, 0, 0.2561], ["F", "8j", 0.1275, 0.1659, 0.9043], ["F", "8j", 0.1401, 0.3274, 0.3846]], "relaxed_in": "r²SCAN+U (U = 1 eV on Ce)", "starting_structure": "a calculated one from the Alexandria database"}, "ground_state": {"method": "r²SCAN+U", "program": "dft", "energy_above_hull_meV_per_atom": 56, "band_gap_eV": 0.0, "magnetic_order": "ferromagnetic", "kind_of_order_is_decided_in_this_method": false}, "notes_on_the_results": {"notes": ["Both edges belong to the majority spin.", "The valence bands are as high at the zone-boundary point k = (0.5, 0.5, 0), to within 0.01 eV.", "The remaining notes are on the crystal's structure and ground state.", "The magnetic order is undecided, since the lowest states are too close to rank with confidence.", "The crystal comes out as a metal with its U, which suits insulators: a U favours moments, and an order of charges or orbitals that would open a gap can be missed."]}, "run_times": {"this_property": ["HSE06 single point with band energies, 2 runs (19 atoms, 75 k-points, spin-polarised): 12 min (bands at 7 k-points) and 14 min (bands at 8 k-points) on 16 vCPUs (Intel Xeon).", "HSE06 single point with band energies (19 atoms, 75 k-points, bands at 7 k-points, spin-polarised): 8.9 min on 32 vCPUs (Intel Xeon).", "PBEsol+U single point, 2 runs (19 atoms, 12 k-points, spin-polarised): 15 to 22 s each on 4 vCPUs (Intel Xeon).", "PBEsol+U search for the lowest filling of the orbitals (19 atoms, 12 k-points, spin-polarised, light settings): 2.6 min on 4 vCPUs (Intel Xeon).", "Together these used 12 vCPU-hours."]}}